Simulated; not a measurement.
{"material": "amorphous Al₀.₆Be₀.₄O₁.₁₁N₀.₁₂ on 4H-SiC", "family": "amorphous insulators on GaN and silicon carbide", "design": {"channel": "4H-SiC", "host": "Al", "guest": "Be", "share": 0.4, "nitrogen": 0.1}, "what": "one periodic stack of amorphous Al₀.₆Be₀.₄O₁.₁₁N₀.₁₂ and 4H-SiC(0001), with two interfaces", "formula": "Al34Be23C120H24N8O74Si120", "method": "Quenched from the melt with the learned potential PET-MAD, and partly relaxed in r²SCAN with the channel's inner planes held. The barriers use this stack's line-up, HSE06 edges for the channel, and dielectric-dependent PBE0 edges for the vibrating glass. The channel is two mirrored halves, whose backs are capped with hydrogen and face each other across a gap.", "check_against_measurements": {"summary": "Barriers for holes were compared with 18 photoemission values from three groups, mostly of simple oxides on GaN. A change of insulator within one group's values was 0.63 eV off, against 1.03 eV for predicting no change, but among the metal oxides alone it was hardly better than predicting no change. Barriers for electrons failed the same check (1.6 eV off, no better than no change), and oxynitrides, the interface's own dipole and the other properties are unchecked.", "properties": {"barrier for holes": {"bar": "missed, with an error in a change of 0.63 eV, where 0.5 was allowed and predicting no change gives 1.03", "least_change_taken_as_resolved": "0.65 eV"}}, "failed": {"barrier for electrons": "an error in a change of 1.63 eV, against a bar of 0.50 and 1.60 for predicting no change"}}, "known_limit": "Against 12 measured cases on GaN and SiC, ten of this method's conduction edges were within about 0.8 eV, as often high as low. MgO's was about 3 eV too low, and that of an oxide of Al and Ti 1.5 eV too high. So a change in the barrier for electrons between insulators was no better than predicting none.", "caveats": ["By our own rule, a cell is partly crystallised if its cations' strongest Bragg peak is over half a perfect crystal's. Glassy ones have 0.15 to 0.4 of it, and some lie between.", "The hybrid's gaps of these glasses can miss those of real films by about 2 eV either way. Silica's is 9.9 eV against a measured 8.9 (Afanas'ev and Stesmans, 2000), and MgO's barriers on GaN are 2.3 eV for holes and 0.1 for electrons, against a measured 1.2 and 2.8 (Supardan and colleagues, 2019)."], "against_photoemission": "This very pair wasn't compared. In the check's Al₂O₃ on 4H-SiC, the insulator's conduction edge over the channel's valence edge is 0.82 eV below one group's measured value, and the barrier for holes is 0.71 eV above one group's measured value. Nitrogen moves the valence edge, and this design may miss by another amount.", "quench_ps": 14.4, "partly_crystallised": false, "strongest_bragg_peak_of_the_cations": 0.291, "barriers_ev": {"electrons": 1.224, "holes": 2.496}, "r2scan_gap_at_one_k_point_ev": 2.67, "largest_force_left_ev_angstrom": 0.071, "structure_from_learned_potential": {"lattice_angstrom": [[9.228, 5.328, 0.0], [-9.228, 5.328, 0.0], [0.0, 0.0, 44.383]], "sites_fractional": [["Si", 0.9968, 0.4997, 0.6169], ["Si", 0.1637, 0.8342, 0.6185], ["Si", 0.0013, 0.0146, 0.6149], ["Si", 0.1686, 0.3453, 0.6178], ["Si", 0.333, 0.674, 0.6163], ["Si", 0.3314, 0.173, 0.6178], ["Si", 0.5026, 0.5081, 0.6178], ["Si", 0.669, 0.8398, 0.6163], ["Si", 0.4995, 0.0016, 0.6157], ["Si", 0.6633, 0.3387, 0.619], ["Si", 0.8391, 0.6812, 0.6211], ["Si", 0.829, 0.1715, 0.6164], ["C", 0.1633, 0.6688, 0.603], ["C", 0.3309, 0.0031, 0.6045], ["C", 0.1701, 0.1777, 0.603], ["C", 0.3358, 0.508, 0.6034], ["C", 0.5009, 0.8363, 0.6022], ["C", 0.4983, 0.3379, 0.6039], ["C", 0.6707, 0.6733, 0.6041], ["C", 0.8317, 0.0065, 0.6019], ["C", 0.6635, 0.172, 0.603], ["C", 0.8322, 0.5074, 0.6051], ["C", 0.0022, 0.8428, 0.6045], ["C", 0.9983, 0.3348, 0.6029], ["Si", 0.1657, 0.6668, 0.5606], ["Si", 0.3326, 0.0004, 0.561], ["Si", 0.1677, 0.169, 0.5604], ["Si", 0.3338, 0.5013, 0.5607], ["Si", 0.5002, 0.8334, 0.5601], ["Si", 0.4998, 0.334, 0.561], ["Si", 0.6678, 0.6675, 0.5611], ["Si", 0.8328, 0.0011, 0.5599], ["Si", 0.6662, 0.168, 0.5606], ["Si", 0.8328, 0.5017, 0.5617], ["Si", 1.0, 0.834, 0.5612], ["Si", 0.9996, 0.3333, 0.5605], ["C", 0.1667, 0.5, 0.5467], ["C", 0.3333, 0.8333, 0.5467], ["C", 0.1667, 1.0, 0.5467], ["C", 0.3333, 0.3333, 0.5467], ["C", 0.5, 0.6667, 0.5467], ["C", 0.5, 0.1667, 0.5467], ["C", 0.6667, 0.5, 0.5467], ["C", 0.8333, 0.8333, 0.5467], ["C", 0.6667, 1.0, 0.5467], ["C", 0.8333, 0.3333, 0.5467], ["C", 0.0, 0.6667, 0.5467], ["C", 0.0, 0.1667, 0.5467], ["Si", 0.1667, 0.5, 0.504], ["Si", 0.3333, 0.8333, 0.504], ["Si", 0.1667, 1.0, 0.504], ["Si", 0.3333, 0.3333, 0.504], ["Si", 0.5, 0.6667, 0.504], ["Si", 0.5, 0.1667, 0.504], ["Si", 0.6667, 0.5, 0.504], ["Si", 0.8333, 0.8333, 0.504], ["Si", 0.6667, 1.0, 0.504], ["Si", 0.8333, 0.3333, 0.504], ["Si", 0.0, 0.6667, 0.504], ["Si", 0.0, 0.1667, 0.504], ["C", 0.1667, 0.6667, 0.4898], ["C", 0.3333, 0.0, 0.4898], ["C", 0.1667, 0.1667, 0.4898], ["C", 0.3333, 0.5, 0.4898], ["C", 0.5, 0.8333, 0.4898], ["C", 0.5, 0.3333, 0.4898], ["C", 0.6667, 0.6667, 0.4898], ["C", 0.8333, 0.0, 0.4898], ["C", 0.6667, 0.1667, 0.4898], ["C", 0.8333, 0.5, 0.4898], ["C", 0.0, 0.8333, 0.4898], ["C", 0.0, 0.3333, 0.4898], ["Si", 0.1667, 0.6667, 0.4472], ["Si", 0.3333, 0.0, 0.4472], ["Si", 0.1667, 0.1667, 0.4472], ["Si", 0.3333, 0.5, 0.4472], ["Si", 0.5, 0.8333, 0.4472], ["Si", 0.5, 0.3333, 0.4472], ["Si", 0.6667, 0.6667, 0.4472], ["Si", 0.8333, 0.0, 0.4472], ["Si", 0.6667, 0.1667, 0.4472], ["Si", 0.8333, 0.5, 0.4472], ["Si", 0.0, 0.8333, 0.4472], ["Si", 0.0, 0.3333, 0.4472], ["C", 1.0, 0.5, 0.4332], ["C", 0.1667, 0.8333, 0.4332], ["C", 0.0, 0.0, 0.4332], ["C", 0.1667, 0.3333, 0.4332], ["C", 0.3333, 0.6667, 0.4332], ["C", 0.3333, 0.1667, 0.4332], ["C", 0.5, 0.5, 0.4332], ["C", 0.6667, 0.8333, 0.4332], ["C", 0.5, 1.0, 0.4332], ["C", 0.6667, 0.3333, 0.4332], ["C", 0.8333, 0.6667, 0.4332], ["C", 0.8333, 0.1667, 0.4332], ["Si", 1.0, 0.5, 0.3905], ["Si", 0.1667, 0.8333, 0.3905], ["Si", 0.0, 0.0, 0.3905], ["Si", 0.1667, 0.3333, 0.3905], ["Si", 0.3333, 0.6667, 0.3905], ["Si", 0.3333, 0.1667, 0.3905], ["Si", 0.5, 0.5, 0.3905], ["Si", 0.6667, 0.8333, 0.3905], ["Si", 0.5, 1.0, 0.3905], ["Si", 0.6667, 0.3333, 0.3905], ["Si", 0.8333, 0.6667, 0.3905], ["Si", 0.8333, 0.1667, 0.3905], ["C", 0.1667, 0.6667, 0.3763], ["C", 0.3333, 0.0, 0.3763], ["C", 0.1667, 0.1667, 0.3763], ["C", 0.3333, 0.5, 0.3763], ["C", 0.5, 0.8333, 0.3763], ["C", 0.5, 0.3333, 0.3763], ["C", 0.6667, 0.6667, 0.3763], ["C", 0.8333, 0.0, 0.3763], ["C", 0.6667, 0.1667, 0.3763], ["C", 0.8333, 0.5, 0.3763], ["C", 0.0, 0.8333, 0.3763], ["C", 0.0, 0.3333, 0.3763], ["H", 0.1667, 0.6667, 0.3522], ["H", 0.3333, 0.0, 0.3522], ["H", 0.1667, 0.1667, 0.3522], ["H", 0.3333, 0.5, 0.3522], ["H", 0.5, 0.8333, 0.3522], ["H", 0.5, 0.3333, 0.3522], ["H", 0.6667, 0.6667, 0.3522], ["H", 0.8333, 0.0, 0.3522], ["H", 0.6667, 0.1667, 0.3522], ["H", 0.8333, 0.5, 0.3522], ["H", 0.0, 0.8333, 0.3522], ["H", 0.0, 0.3333, 0.3522], ["Si", 0.9988, 0.4975, 0.0002], ["Si", 0.1706, 0.8283, 0.0001], ["Si", 0.0019, 0.9961, 0.0014], ["Si", 0.1649, 0.3314, 0.0019], ["Si", 0.3384, 0.664, 0.9972], ["Si", 0.3258, 0.1618, 0.9987], ["Si", 0.4927, 0.493, 0.9978], ["Si", 0.6719, 0.8319, 1.0], ["Si", 0.5087, 0.9989, 0.9978], ["Si", 0.666, 0.3311, 0.0014], ["Si", 0.8368, 0.6658, 0.0002], ["Si", 0.8375, 0.163, 0.0015], ["C", 0.1702, 0.6624, 0.0135], ["C", 0.3386, 0.9999, 0.0119], ["C", 0.1648, 0.1636, 0.0151], ["C", 0.333, 0.4979, 0.0141], ["C", 0.5038, 0.832, 0.013], ["C", 0.4953, 0.3288, 0.013], ["C", 0.6652, 0.6613, 0.0122], ["C", 0.8358, 0.9964, 0.0154], ["C", 0.6698, 0.1647, 0.0139], ["C", 0.8332, 0.4995, 0.0147], ["C", 0.0031, 0.8305, 0.0146], ["C", 0.9991, 0.3317, 0.0147], ["Si", 0.1677, 0.6658, 0.0562], ["Si", 0.335, 0.0004, 0.0558], ["Si", 0.1665, 0.1661, 0.0572], ["Si", 0.3336, 0.5002, 0.0565], ["Si", 0.5004, 0.8332, 0.056], ["Si", 0.4984, 0.3326, 0.0562], ["Si", 0.6658, 0.6653, 0.0561], ["Si", 0.8336, 0.9993, 0.0573], ["Si", 0.6668, 0.1658, 0.0567], ["Si", 0.8335, 0.5005, 0.057], ["Si", 0.0005, 0.8327, 0.057], ["Si", 0.9998, 0.3333, 0.0571], ["C", 0.1667, 0.5, 0.0708], ["C", 0.3333, 0.8333, 0.0708], ["C", 0.1667, 1.0, 0.0708], ["C", 0.3333, 0.3333, 0.0708], ["C", 0.5, 0.6667, 0.0708], ["C", 0.5, 0.1667, 0.0708], ["C", 0.6667, 0.5, 0.0708], ["C", 0.8333, 0.8333, 0.0708], ["C", 0.6667, 1.0, 0.0708], ["C", 0.8333, 0.3333, 0.0708], ["C", 0.0, 0.6667, 0.0708], ["C", 0.0, 0.1667, 0.0708], ["Si", 0.1667, 0.5, 0.1135], ["Si", 0.3333, 0.8333, 0.1135], ["Si", 0.1667, 1.0, 0.1135], ["Si", 0.3333, 0.3333, 0.1135], ["Si", 0.5, 0.6667, 0.1135], ["Si", 0.5, 0.1667, 0.1135], ["Si", 0.6667, 0.5, 0.1135], ["Si", 0.8333, 0.8333, 0.1135], ["Si", 0.6667, 1.0, 0.1135], ["Si", 0.8333, 0.3333, 0.1135], ["Si", 0.0, 0.6667, 0.1135], ["Si", 0.0, 0.1667, 0.1135], ["C", 0.1667, 0.6667, 0.1277], ["C", 0.3333, 0.0, 0.1277], ["C", 0.1667, 0.1667, 0.1277], ["C", 0.3333, 0.5, 0.1277], ["C", 0.5, 0.8333, 0.1277], ["C", 0.5, 0.3333, 0.1277], ["C", 0.6667, 0.6667, 0.1277], ["C", 0.8333, 0.0, 0.1277], ["C", 0.6667, 0.1667, 0.1277], ["C", 0.8333, 0.5, 0.1277], ["C", 0.0, 0.8333, 0.1277], ["C", 0.0, 0.3333, 0.1277], ["Si", 0.1667, 0.6667, 0.1702], ["Si", 0.3333, 0.0, 0.1702], ["Si", 0.1667, 0.1667, 0.1702], ["Si", 0.3333, 0.5, 0.1702], ["Si", 0.5, 0.8333, 0.1702], ["Si", 0.5, 0.3333, 0.1702], ["Si", 0.6667, 0.6667, 0.1702], ["Si", 0.8333, 0.0, 0.1702], ["Si", 0.6667, 0.1667, 0.1702], ["Si", 0.8333, 0.5, 0.1702], ["Si", 0.0, 0.8333, 0.1702], ["Si", 0.0, 0.3333, 0.1702], ["C", 1.0, 0.5, 0.1843], ["C", 0.1667, 0.8333, 0.1843], ["C", 0.0, 0.0, 0.1843], ["C", 0.1667, 0.3333, 0.1843], ["C", 0.3333, 0.6667, 0.1843], ["C", 0.3333, 0.1667, 0.1843], ["C", 0.5, 0.5, 0.1843], ["C", 0.6667, 0.8333, 0.1843], ["C", 0.5, 1.0, 0.1843], ["C", 0.6667, 0.3333, 0.1843], ["C", 0.8333, 0.6667, 0.1843], ["C", 0.8333, 0.1667, 0.1843], ["Si", 1.0, 0.5, 0.2269], ["Si", 0.1667, 0.8333, 0.2269], ["Si", 0.0, 0.0, 0.2269], ["Si", 0.1667, 0.3333, 0.2269], ["Si", 0.3333, 0.6667, 0.2269], ["Si", 0.3333, 0.1667, 0.2269], ["Si", 0.5, 0.5, 0.2269], ["Si", 0.6667, 0.8333, 0.2269], ["Si", 0.5, 1.0, 0.2269], ["Si", 0.6667, 0.3333, 0.2269], ["Si", 0.8333, 0.6667, 0.2269], ["Si", 0.8333, 0.1667, 0.2269], ["C", 0.1667, 0.6667, 0.2411], ["C", 0.3333, 0.0, 0.2411], ["C", 0.1667, 0.1667, 0.2411], ["C", 0.3333, 0.5, 0.2411], ["C", 0.5, 0.8333, 0.2411], ["C", 0.5, 0.3333, 0.2411], ["C", 0.6667, 0.6667, 0.2411], ["C", 0.8333, 0.0, 0.2411], ["C", 0.6667, 0.1667, 0.2411], ["C", 0.8333, 0.5, 0.2411], ["C", 0.0, 0.8333, 0.2411], ["C", 0.0, 0.3333, 0.2411], ["H", 0.1667, 0.6667, 0.2652], ["H", 0.3333, 0.0, 0.2652], ["H", 0.1667, 0.1667, 0.2652], ["H", 0.3333, 0.5, 0.2652], ["H", 0.5, 0.8333, 0.2652], ["H", 0.5, 0.3333, 0.2652], ["H", 0.6667, 0.6667, 0.2652], ["H", 0.8333, 0.0, 0.2652], ["H", 0.6667, 0.1667, 0.2652], ["H", 0.8333, 0.5, 0.2652], ["H", 0.0, 0.8333, 0.2652], ["H", 0.0, 0.3333, 0.2652], ["O", 0.3964, 0.53, 0.8581], ["Be", 0.1359, 0.0511, 0.9402], ["O", 0.9674, 0.1325, 0.7571], ["Be", 0.7393, 0.1626, 0.899], ["O", 0.6769, 0.9933, 0.9141], ["Be", 0.4161, 0.3863, 0.8492], ["Be", 0.2857, 0.7532, 0.7194], ["O", 0.1563, 0.0318, 0.7524], ["Be", 0.7817, 0.424, 0.7769], ["O", 0.901, 0.4824, 0.8593], ["O", 0.9095, 0.259, 0.912], ["Be", 0.9428, 0.2503, 0.879], ["Be", 0.4174, 0.0468, 0.8211], ["Al", 0.3457, 0.5522, 0.7401], ["O", 0.1661, 0.4345, 0.7543], ["O", 0.9811, 0.4914, 0.9639], ["O", 0.0938, 0.2904, 0.8698], ["Al", 0.8353, 0.335, 0.6762], ["Al", 0.9085, 0.5697, 0.9409], ["Al", 0.1569, 0.1454, 0.6786], ["O", 0.128, 0.1757, 0.9197], ["Be", 0.4845, 0.2443, 0.674], ["Al", 0.9724, 0.4857, 0.7255], ["O", 0.9079, 0.8415, 0.8141], ["O", 0.16, 0.815, 0.8648], ["O", 0.3543, 0.1127, 0.7991], ["O", 0.4248, 0.0435, 0.7496], ["O", 0.015, 0.0176, 0.8654], ["O", 0.9909, 0.4772, 0.6536], ["O", 0.7258, 0.1328, 0.7632], ["O", 0.671, 0.7843, 0.8601], ["Be", 0.275, 0.0037, 0.7674], ["O", 0.3634, 0.549, 0.7005], ["N", 0.9202, 0.2995, 0.7124], ["Be", 0.2843, 0.2052, 0.8093], ["Be", 0.417, 0.5982, 0.937], ["O", 0.462, 0.49, 0.7563], ["Be", 0.0766, 0.9282, 0.7264], ["Be", 0.8521, 0.8393, 0.9498], ["Al", 0.0273, 0.6974, 0.6869], ["Al", 0.3438, 0.8063, 0.7805], ["Be", 0.1392, 0.1732, 0.8792], ["Al", 0.7738, 0.7202, 0.8362], ["O", 0.844, 0.1432, 0.9641], ["O", 0.4595, 0.2241, 0.7075], ["O", 0.5474, 0.0025, 0.9609], ["O", 0.4268, 0.0697, 0.8562], ["Al", 0.0775, 0.4822, 0.7854], ["N", 0.1404, 0.6141, 0.704], ["O", 0.2989, 0.2366, 0.8648], ["Al", 0.6603, 0.0025, 0.6737], ["Al", 0.8683, 0.1567, 0.7881], ["O", 0.2962, 0.4604, 0.918], ["N", 0.9665, 0.3247, 0.8078], ["Al", 0.0053, 0.2261, 0.9398], ["O", 0.0007, 0.0467, 0.6511], ["N", 0.4943, 0.9678, 0.8025], ["O", 0.3239, 0.1781, 0.6559], ["O", 0.4639, 0.4774, 0.9608], ["Al", 0.7601, 0.5053, 0.877], ["O", 0.3928, 0.3734, 0.8133], ["O", 0.0409, 0.9738, 0.697], ["O", 0.3242, 0.6859, 0.6533], ["Al", 0.3376, 0.6414, 0.8351], ["O", 0.1536, 0.3206, 0.965], ["O", 0.3706, 0.8941, 0.9101], ["Al", 0.0652, 0.6303, 0.8728], ["Al", 0.5963, 0.8909, 0.823], ["O", 0.3519, 0.8936, 0.7012], ["O", 0.5965, 0.1712, 0.9087], ["O", 0.9969, 0.9826, 0.9638], ["O", 0.4946, 0.9757, 0.6526], ["Al", 0.7742, 0.1179, 0.7254], ["O", 0.6243, 0.0946, 0.7036], ["O", 0.5182, 0.5157, 0.6542], ["Al", 0.2108, 0.5279, 0.677], ["N", 0.8531, 0.706, 0.6612], ["O", 0.8518, 0.6824, 0.9621], ["O", 0.0203, 0.7646, 0.7251], ["O", 0.7937, 0.0117, 0.8155], ["O", 0.5035, 0.6972, 0.8082], ["Be", 0.5233, 0.0072, 0.9243], ["O", 0.1733, 0.8217, 0.9641], ["Al", 0.9948, 0.8693, 0.8875], ["O", 0.5344, 0.6876, 0.9091], ["O", 0.7134, 0.3382, 0.8098], ["Be", 0.4592, 0.0548, 0.7152], ["Al", 0.1976, 0.8266, 0.9264], ["Be", 0.0797, 0.0901, 0.7707], ["Al", 0.7179, 0.5232, 0.6774], ["Al", 0.4506, 0.2222, 0.8785], ["O", 0.7605, 0.4752, 0.9156], ["O", 0.1942, 0.8268, 0.772], ["O", 0.1345, 0.9431, 0.9153], ["O", 0.7815, 0.9801, 0.7013], ["O", 0.1151, 0.1334, 0.8044], ["O", 0.1865, 0.2606, 0.7082], ["O", 0.1696, 0.8204, 0.6559], ["Be", 0.5219, 0.6592, 0.8754], ["Al", 0.3496, 0.8936, 0.8704], ["O", 0.6674, 0.3343, 0.9653], ["O", 0.235, 0.6327, 0.8031], ["O", 0.7923, 0.1935, 0.8637], ["O", 0.1976, 0.5819, 0.8658], ["O", 0.8541, 0.5034, 0.6982], ["Be", 0.048, 0.7139, 0.7572], ["Al", 0.5079, 0.5389, 0.795], ["Be", 0.6353, 0.414, 0.8248], ["O", 0.6, 0.5177, 0.706], ["O", 0.4471, 0.8152, 0.8531], ["O", 0.2907, 0.1582, 0.9619], ["Al", 0.9674, 0.0125, 0.827], ["Al", 0.3136, 0.3212, 0.9386], ["Al", 0.8683, 0.9016, 0.6772], ["O", 0.7061, 0.8539, 0.9627], ["O", 0.3701, 0.7272, 0.7471], ["Al", 0.529, 0.3749, 0.7332], ["O", 0.0483, 0.6562, 0.9128], ["O", 0.8605, 0.695, 0.869], ["O", 0.8536, 0.8531, 0.9143], ["Al", 0.2353, 0.4532, 0.8822], ["O", 0.1771, 0.3658, 0.6545], ["O", 0.6879, 0.8641, 0.6534], ["Al", 0.6969, 0.8461, 0.9013], ["Al", 0.0662, 0.2778, 0.7304], ["Be", 0.334, 0.85, 0.6679], ["O", 0.4425, 0.2917, 0.9157], ["Be", 0.484, 0.532, 0.6868], ["Al", 0.8423, 0.3264, 0.8348], ["O", 0.3599, 0.6658, 0.9612], ["Al", 0.5663, 0.1408, 0.7747], ["Be", 0.6976, 0.9979, 0.9513], ["N", 0.5845, 0.3958, 0.8595], ["N", 0.6565, 0.3381, 0.6583], ["Al", 0.6059, 0.3167, 0.9298], ["N", 0.9536, 0.5335, 0.7648], ["O", 0.8042, 0.1693, 0.6538], ["O", 0.6726, 0.5684, 0.8117], ["O", 0.6323, 0.3384, 0.7592]]}, "structure_after_r2scan": {"lattice_angstrom": [[9.228, 5.328, 0.0], [-9.228, 5.328, 0.0], [0.0, 0.0, 44.383]], "sites_fractional": [["Si", 0.9958, 0.4982, 0.6169], ["Si", 0.1636, 0.8322, 0.6185], ["Si", 0.0015, 0.0126, 0.6152], ["Si", 0.1682, 0.3448, 0.618], ["Si", 0.3329, 0.6724, 0.6165], ["Si", 0.3309, 0.1707, 0.6177], ["Si", 0.5019, 0.506, 0.6179], ["Si", 0.6683, 0.8379, 0.6163], ["Si", 0.4993, 0.0001, 0.616], ["Si", 0.6633, 0.3363, 0.6191], ["Si", 0.8382, 0.6787, 0.6211], ["Si", 0.8291, 0.1694, 0.6165], ["C", 0.1631, 0.6671, 0.603], ["C", 0.331, 0.0016, 0.6045], ["C", 0.1695, 0.1764, 0.6033], ["C", 0.336, 0.5068, 0.6034], ["C", 0.5007, 0.8353, 0.6023], ["C", 0.498, 0.3362, 0.604], ["C", 0.6698, 0.6715, 0.6042], ["C", 0.8321, 0.0048, 0.6021], ["C", 0.6635, 0.1701, 0.603], ["C", 0.8316, 0.5059, 0.6049], ["C", 0.002, 0.8412, 0.6046], ["C", 0.9977, 0.3336, 0.6029], ["Si", 0.1656, 0.6664, 0.5607], ["Si", 0.3326, 0.0001, 0.5611], ["Si", 0.1677, 0.169, 0.5606], ["Si", 0.334, 0.5012, 0.5608], ["Si", 0.5002, 0.8331, 0.5602], ["Si", 0.4997, 0.3336, 0.5612], ["Si", 0.6677, 0.6673, 0.5612], ["Si", 0.8329, 0.0009, 0.5601], ["Si", 0.666, 0.1676, 0.5607], ["Si", 0.8326, 0.5014, 0.5616], ["Si", 0.0, 0.8337, 0.5613], ["Si", 0.9995, 0.3329, 0.5606], ["C", 0.1667, 0.5, 0.5467], ["C", 0.3333, 0.8333, 0.5467], ["C", 0.1667, 1.0, 0.5467], ["C", 0.3333, 0.3333, 0.5467], ["C", 0.5, 0.6667, 0.5467], ["C", 0.5, 0.1667, 0.5467], ["C", 0.6667, 0.5, 0.5467], ["C", 0.8333, 0.8333, 0.5467], ["C", 0.6667, 1.0, 0.5467], ["C", 0.8333, 0.3333, 0.5467], ["C", 0.0, 0.6667, 0.5467], ["C", 0.0, 0.1667, 0.5467], ["Si", 0.1667, 0.5, 0.504], ["Si", 0.3333, 0.8333, 0.504], ["Si", 0.1667, 1.0, 0.504], ["Si", 0.3333, 0.3333, 0.504], ["Si", 0.5, 0.6667, 0.504], ["Si", 0.5, 0.1667, 0.504], ["Si", 0.6667, 0.5, 0.504], ["Si", 0.8333, 0.8333, 0.504], ["Si", 0.6667, 1.0, 0.504], ["Si", 0.8333, 0.3333, 0.504], ["Si", 0.0, 0.6667, 0.504], ["Si", 0.0, 0.1667, 0.504], ["C", 0.1667, 0.6667, 0.4898], ["C", 0.3333, 0.0, 0.4898], ["C", 0.1667, 0.1667, 0.4898], ["C", 0.3333, 0.5, 0.4898], ["C", 0.5, 0.8333, 0.4898], ["C", 0.5, 0.3333, 0.4898], ["C", 0.6667, 0.6667, 0.4898], ["C", 0.8333, 0.0, 0.4898], ["C", 0.6667, 0.1667, 0.4898], ["C", 0.8333, 0.5, 0.4898], ["C", 0.0, 0.8333, 0.4898], ["C", 0.0, 0.3333, 0.4898], ["Si", 0.1667, 0.6667, 0.4472], ["Si", 0.3333, 0.0, 0.4472], ["Si", 0.1667, 0.1667, 0.4472], ["Si", 0.3333, 0.5, 0.4472], ["Si", 0.5, 0.8333, 0.4472], ["Si", 0.5, 0.3333, 0.4472], ["Si", 0.6667, 0.6667, 0.4472], ["Si", 0.8333, 0.0, 0.4472], ["Si", 0.6667, 0.1667, 0.4472], ["Si", 0.8333, 0.5, 0.4472], ["Si", 0.0, 0.8333, 0.4472], ["Si", 0.0, 0.3333, 0.4472], ["C", 1.0, 0.5, 0.4332], ["C", 0.1667, 0.8333, 0.4332], ["C", 0.0, 0.0, 0.4332], ["C", 0.1667, 0.3333, 0.4332], ["C", 0.3333, 0.6667, 0.4332], ["C", 0.3333, 0.1667, 0.4332], ["C", 0.5, 0.5, 0.4332], ["C", 0.6667, 0.8333, 0.4332], ["C", 0.5, 1.0, 0.4332], ["C", 0.6667, 0.3333, 0.4332], ["C", 0.8333, 0.6667, 0.4332], ["C", 0.8333, 0.1667, 0.4332], ["Si", 1.0, 0.5, 0.3905], ["Si", 0.1667, 0.8333, 0.3905], ["Si", 0.0, 0.0, 0.3905], ["Si", 0.1667, 0.3333, 0.3905], ["Si", 0.3333, 0.6667, 0.3905], ["Si", 0.3333, 0.1667, 0.3905], ["Si", 0.5, 0.5, 0.3905], ["Si", 0.6667, 0.8333, 0.3905], ["Si", 0.5, 1.0, 0.3905], ["Si", 0.6667, 0.3333, 0.3905], ["Si", 0.8333, 0.6667, 0.3905], ["Si", 0.8333, 0.1667, 0.3905], ["C", 0.1667, 0.6667, 0.3763], ["C", 0.3333, 0.0, 0.3763], ["C", 0.1667, 0.1667, 0.3763], ["C", 0.3333, 0.5, 0.3763], ["C", 0.5, 0.8333, 0.3763], ["C", 0.5, 0.3333, 0.3763], ["C", 0.6667, 0.6667, 0.3763], ["C", 0.8333, 0.0, 0.3763], ["C", 0.6667, 0.1667, 0.3763], ["C", 0.8333, 0.5, 0.3763], ["C", 0.0, 0.8333, 0.3763], ["C", 0.0, 0.3333, 0.3763], ["H", 0.1667, 0.6667, 0.3522], ["H", 0.3333, 0.0, 0.3522], ["H", 0.1667, 0.1667, 0.3522], ["H", 0.3333, 0.5, 0.3522], ["H", 0.5, 0.8333, 0.3522], ["H", 0.5, 0.3333, 0.3522], ["H", 0.6667, 0.6667, 0.3522], ["H", 0.8333, 0.0, 0.3522], ["H", 0.6667, 0.1667, 0.3522], ["H", 0.8333, 0.5, 0.3522], ["H", 0.0, 0.8333, 0.3522], ["H", 0.0, 0.3333, 0.3522], ["Si", 0.9977, 0.4957, 0.0002], ["Si", 0.1699, 0.8268, 0.0001], ["Si", 0.001, 0.9946, 0.0015], ["Si", 0.1642, 0.3295, 0.0019], ["Si", 0.3374, 0.6618, 0.9973], ["Si", 0.3252, 0.1598, 0.999], ["Si", 0.4919, 0.4907, 0.998], ["Si", 0.6709, 0.8299, 0.0002], ["Si", 0.5077, 0.9969, 0.998], ["Si", 0.6647, 0.3289, 0.0014], ["Si", 0.8359, 0.6637, 0.0003], ["Si", 0.8365, 0.1613, 0.0015], ["C", 0.1691, 0.6608, 0.0135], ["C", 0.3376, 0.9979, 0.012], ["C", 0.1642, 0.1623, 0.0152], ["C", 0.3322, 0.496, 0.0142], ["C", 0.5027, 0.8301, 0.0131], ["C", 0.4949, 0.327, 0.0133], ["C", 0.6645, 0.6595, 0.0123], ["C", 0.8348, 0.995, 0.0155], ["C", 0.669, 0.1632, 0.014], ["C", 0.832, 0.4974, 0.0147], ["C", 0.0026, 0.8291, 0.0146], ["C", 0.9986, 0.3304, 0.0146], ["Si", 0.1675, 0.6653, 0.0561], ["Si", 0.3349, 0.0001, 0.0558], ["Si", 0.1663, 0.1658, 0.0572], ["Si", 0.3332, 0.4997, 0.0564], ["Si", 0.5002, 0.8328, 0.056], ["Si", 0.4981, 0.3322, 0.0562], ["Si", 0.6656, 0.6649, 0.056], ["Si", 0.8335, 0.9991, 0.0573], ["Si", 0.6668, 0.1655, 0.0566], ["Si", 0.8333, 0.5002, 0.0569], ["Si", 0.0004, 0.8324, 0.0569], ["Si", 0.9996, 0.3331, 0.057], ["C", 0.1667, 0.5, 0.0708], ["C", 0.3333, 0.8333, 0.0708], ["C", 0.1667, 1.0, 0.0708], ["C", 0.3333, 0.3333, 0.0708], ["C", 0.5, 0.6667, 0.0708], ["C", 0.5, 0.1667, 0.0708], ["C", 0.6667, 0.5, 0.0708], ["C", 0.8333, 0.8333, 0.0708], ["C", 0.6667, 1.0, 0.0708], ["C", 0.8333, 0.3333, 0.0708], ["C", 0.0, 0.6667, 0.0708], ["C", 0.0, 0.1667, 0.0708], ["Si", 0.1667, 0.5, 0.1135], ["Si", 0.3333, 0.8333, 0.1135], ["Si", 0.1667, 1.0, 0.1135], ["Si", 0.3333, 0.3333, 0.1135], ["Si", 0.5, 0.6667, 0.1135], ["Si", 0.5, 0.1667, 0.1135], ["Si", 0.6667, 0.5, 0.1135], ["Si", 0.8333, 0.8333, 0.1135], ["Si", 0.6667, 1.0, 0.1135], ["Si", 0.8333, 0.3333, 0.1135], ["Si", 0.0, 0.6667, 0.1135], ["Si", 0.0, 0.1667, 0.1135], ["C", 0.1667, 0.6667, 0.1277], ["C", 0.3333, 0.0, 0.1277], ["C", 0.1667, 0.1667, 0.1277], ["C", 0.3333, 0.5, 0.1277], ["C", 0.5, 0.8333, 0.1277], ["C", 0.5, 0.3333, 0.1277], ["C", 0.6667, 0.6667, 0.1277], ["C", 0.8333, 0.0, 0.1277], ["C", 0.6667, 0.1667, 0.1277], ["C", 0.8333, 0.5, 0.1277], ["C", 0.0, 0.8333, 0.1277], ["C", 0.0, 0.3333, 0.1277], ["Si", 0.1667, 0.6667, 0.1702], ["Si", 0.3333, 0.0, 0.1702], ["Si", 0.1667, 0.1667, 0.1702], ["Si", 0.3333, 0.5, 0.1702], ["Si", 0.5, 0.8333, 0.1702], ["Si", 0.5, 0.3333, 0.1702], ["Si", 0.6667, 0.6667, 0.1702], ["Si", 0.8333, 0.0, 0.1702], ["Si", 0.6667, 0.1667, 0.1702], ["Si", 0.8333, 0.5, 0.1702], ["Si", 0.0, 0.8333, 0.1702], ["Si", 0.0, 0.3333, 0.1702], ["C", 1.0, 0.5, 0.1843], ["C", 0.1667, 0.8333, 0.1843], ["C", 0.0, 0.0, 0.1843], ["C", 0.1667, 0.3333, 0.1843], ["C", 0.3333, 0.6667, 0.1843], ["C", 0.3333, 0.1667, 0.1843], ["C", 0.5, 0.5, 0.1843], ["C", 0.6667, 0.8333, 0.1843], ["C", 0.5, 1.0, 0.1843], ["C", 0.6667, 0.3333, 0.1843], ["C", 0.8333, 0.6667, 0.1843], ["C", 0.8333, 0.1667, 0.1843], ["Si", 1.0, 0.5, 0.2269], ["Si", 0.1667, 0.8333, 0.2269], ["Si", 0.0, 0.0, 0.2269], ["Si", 0.1667, 0.3333, 0.2269], ["Si", 0.3333, 0.6667, 0.2269], ["Si", 0.3333, 0.1667, 0.2269], ["Si", 0.5, 0.5, 0.2269], ["Si", 0.6667, 0.8333, 0.2269], ["Si", 0.5, 1.0, 0.2269], ["Si", 0.6667, 0.3333, 0.2269], ["Si", 0.8333, 0.6667, 0.2269], ["Si", 0.8333, 0.1667, 0.2269], ["C", 0.1667, 0.6667, 0.2411], ["C", 0.3333, 0.0, 0.2411], ["C", 0.1667, 0.1667, 0.2411], ["C", 0.3333, 0.5, 0.2411], ["C", 0.5, 0.8333, 0.2411], ["C", 0.5, 0.3333, 0.2411], ["C", 0.6667, 0.6667, 0.2411], ["C", 0.8333, 0.0, 0.2411], ["C", 0.6667, 0.1667, 0.2411], ["C", 0.8333, 0.5, 0.2411], ["C", 0.0, 0.8333, 0.2411], ["C", 0.0, 0.3333, 0.2411], ["H", 0.1667, 0.6667, 0.2652], ["H", 0.3333, 0.0, 0.2652], ["H", 0.1667, 0.1667, 0.2652], ["H", 0.3333, 0.5, 0.2652], ["H", 0.5, 0.8333, 0.2652], ["H", 0.5, 0.3333, 0.2652], ["H", 0.6667, 0.6667, 0.2652], ["H", 0.8333, 0.0, 0.2652], ["H", 0.6667, 0.1667, 0.2652], ["H", 0.8333, 0.5, 0.2652], ["H", 0.0, 0.8333, 0.2652], ["H", 0.0, 0.3333, 0.2652], ["O", 0.3948, 0.5209, 0.8587], ["Be", 0.1349, 0.0459, 0.9403], ["O", 0.9673, 0.1266, 0.7568], ["Be", 0.7392, 0.1545, 0.899], ["O", 0.6747, 0.9851, 0.9142], ["Be", 0.4136, 0.3787, 0.8491], ["Be", 0.2841, 0.7468, 0.7197], ["O", 0.1517, 0.0212, 0.7529], ["Be", 0.7812, 0.413, 0.7772], ["O", 0.902, 0.4742, 0.8596], ["O", 0.9086, 0.2493, 0.912], ["Be", 0.943, 0.2422, 0.8791], ["Be", 0.4167, 0.0409, 0.8213], ["Al", 0.3463, 0.5457, 0.7404], ["O", 0.1663, 0.4269, 0.7541], ["O", 0.9786, 0.4886, 0.9639], ["O", 0.0945, 0.285, 0.8698], ["Al", 0.8367, 0.3323, 0.6761], ["Al", 0.9071, 0.5669, 0.9408], ["Al", 0.1578, 0.132, 0.6792], ["O", 0.1282, 0.1702, 0.9197], ["Be", 0.4857, 0.238, 0.6739], ["Al", 0.9725, 0.4794, 0.7257], ["O", 0.9061, 0.8325, 0.8142], ["O", 0.1632, 0.8101, 0.8645], ["O", 0.3479, 0.1028, 0.7999], ["O", 0.4198, 0.0363, 0.7498], ["O", 0.0128, 0.0104, 0.8656], ["O", 0.9862, 0.4771, 0.6534], ["O", 0.7249, 0.1237, 0.7632], ["O", 0.67, 0.7672, 0.8613], ["Be", 0.271, 0.9945, 0.7682], ["O", 0.3654, 0.5449, 0.7009], ["N", 0.9192, 0.2928, 0.7122], ["Be", 0.2803, 0.1967, 0.8104], ["Be", 0.4156, 0.5907, 0.9378], ["O", 0.4614, 0.4814, 0.7564], ["Be", 0.0739, 0.9172, 0.7269], ["Be", 0.851, 0.836, 0.95], ["Al", 0.0267, 0.69, 0.6868], ["Al", 0.3407, 0.7969, 0.781], ["Be", 0.1388, 0.1666, 0.8791], ["Al", 0.7733, 0.7099, 0.8363], ["O", 0.8427, 0.1396, 0.9642], ["O", 0.4588, 0.2152, 0.7075], ["O", 0.5471, 0.9994, 0.9611], ["O", 0.4298, 0.0645, 0.8564], ["Al", 0.078, 0.4739, 0.7857], ["N", 0.1402, 0.6078, 0.704], ["O", 0.2976, 0.2273, 0.8643], ["Al", 0.6607, 0.9985, 0.6737], ["Al", 0.8679, 0.1488, 0.788], ["O", 0.2947, 0.4538, 0.9184], ["N", 0.9656, 0.3164, 0.8077], ["Al", 0.0049, 0.219, 0.94], ["O", 0.0021, 0.041, 0.6517], ["N", 0.4918, 0.9611, 0.8021], ["O", 0.3243, 0.1726, 0.656], ["O", 0.4617, 0.4728, 0.9611], ["Al", 0.7611, 0.4971, 0.8771], ["O", 0.3905, 0.366, 0.8134], ["O", 0.04, 0.9625, 0.6973], ["O", 0.3262, 0.6855, 0.6535], ["Al", 0.3402, 0.6359, 0.8358], ["O", 0.1522, 0.316, 0.965], ["O", 0.3706, 0.8901, 0.9103], ["Al", 0.0655, 0.6261, 0.8726], ["Al", 0.5934, 0.8843, 0.822], ["O", 0.3494, 0.8871, 0.7015], ["O", 0.5986, 0.1657, 0.909], ["O", 0.9954, 0.9808, 0.9638], ["O", 0.4946, 0.9753, 0.6529], ["Al", 0.7746, 0.1102, 0.7254], ["O", 0.622, 0.0841, 0.7044], ["O", 0.5183, 0.5115, 0.6544], ["Al", 0.2165, 0.5278, 0.6772], ["N", 0.8524, 0.7011, 0.6614], ["O", 0.851, 0.6794, 0.9622], ["O", 0.0187, 0.7546, 0.7257], ["O", 0.791, 0.0024, 0.8152], ["O", 0.5044, 0.6901, 0.8084], ["Be", 0.5226, 0.0018, 0.9247], ["O", 0.1743, 0.8205, 0.9642], ["Al", 0.9919, 0.8626, 0.8879], ["O", 0.534, 0.6767, 0.9101], ["O", 0.7126, 0.33, 0.8104], ["Be", 0.457, 0.0476, 0.7155], ["Al", 0.1974, 0.8218, 0.9265], ["Be", 0.0772, 0.0828, 0.7709], ["Al", 0.7179, 0.5174, 0.6777], ["Al", 0.4498, 0.2158, 0.8785], ["O", 0.76, 0.4693, 0.9156], ["O", 0.191, 0.8171, 0.7728], ["O", 0.1327, 0.9371, 0.9154], ["O", 0.7831, 0.9742, 0.7014], ["O", 0.1109, 0.1254, 0.8047], ["O", 0.1862, 0.2518, 0.7077], ["O", 0.1695, 0.8177, 0.656], ["Be", 0.5262, 0.639, 0.8768], ["Al", 0.3516, 0.8877, 0.8704], ["O", 0.6632, 0.3301, 0.9655], ["O", 0.2355, 0.6236, 0.8036], ["O", 0.7925, 0.1858, 0.8637], ["O", 0.1991, 0.5779, 0.8663], ["O", 0.8532, 0.4973, 0.6986], ["Be", 0.0449, 0.7047, 0.7579], ["Al", 0.5074, 0.5309, 0.7952], ["Be", 0.6334, 0.4052, 0.8249], ["O", 0.5973, 0.5067, 0.7062], ["O", 0.4496, 0.8119, 0.8526], ["O", 0.2896, 0.1544, 0.9622], ["Al", 0.9641, 0.0027, 0.8272], ["Al", 0.3133, 0.3154, 0.9388], ["Al", 0.8675, 0.8949, 0.6772], ["O", 0.7052, 0.8504, 0.963], ["O", 0.3686, 0.72, 0.7474], ["Al", 0.5273, 0.3649, 0.7335], ["O", 0.0478, 0.6521, 0.9127], ["O", 0.8642, 0.6875, 0.869], ["O", 0.8516, 0.8466, 0.9145], ["Al", 0.2336, 0.4483, 0.8827], ["O", 0.177, 0.37, 0.6543], ["O", 0.6874, 0.8609, 0.6534], ["Al", 0.6931, 0.8367, 0.9015], ["Al", 0.0666, 0.2713, 0.7298], ["Be", 0.3341, 0.8475, 0.668], ["O", 0.4413, 0.2841, 0.9157], ["Be", 0.4837, 0.5245, 0.687], ["Al", 0.8432, 0.3192, 0.8349], ["O", 0.3589, 0.6618, 0.9614], ["Al", 0.5641, 0.1291, 0.7742], ["Be", 0.6968, 0.9931, 0.9514], ["N", 0.5838, 0.3907, 0.8597], ["N", 0.657, 0.3335, 0.6585], ["Al", 0.6058, 0.3107, 0.9298], ["N", 0.9531, 0.5245, 0.7652], ["O", 0.804, 0.1657, 0.6539], ["O", 0.6718, 0.559, 0.8116], ["O", 0.6311, 0.3277, 0.7593]]}, "definitions": "The barrier for holes is the channel's valence edge less the insulator's, and that for electrons is the insulator's conduction edge less the channel's. By our own rule, the glass's valence edge passes over one filled level for every 20 anions, which in oxides usually puts it 0.2 to 0.7 eV under the highest, and with nitrogen can put it further. Its conduction edge passes over up to as many empty levels that are spread over fewer than ten atoms.", "run_times": ["r²SCAN and HSE06 on the channel's crystal (8 atoms): 8 s on 16 vCPUs (Intel Xeon).", "melt, quench and vibrations of the glass with PET-MAD, 6 runs (134 atoms): 3,129 to 3,821 s each on 4 vCPUs (AMD EPYC).", "r²SCAN relaxation of the glass in the DFT code, 6 runs (134 atoms): 123 to 584 s each on 16 vCPUs (Intel Xeon).", "levels of the glass in the DFT code, once with HSE06 and twice with dielectric-dependent PBE0, 6 runs (134 atoms): 179 to 458 s each on 16 vCPUs (Intel Xeon).", "melt and quench of the insulator on the channel with PET-MAD, 10 runs (307 atoms): 661 to 3,464 s each on 16 vCPUs (AMD EPYC, Intel Xeon).", "r²SCAN relaxation of the stack in the DFT code, 10 runs (403 atoms): 183 to 529 s each on 16 vCPUs (Intel Xeon)."]}